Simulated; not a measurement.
{"formula": "La3ScSi2", "space_group": "Immm", "property": "Bader charges", "method": {"name": "r²SCAN, with Bader's analysis of the density", "program": "our DFT code", "known_error": "In our tests on over 100 crystals, our DFT code's and VASP's mean charges of an element differed by 0.01 e in the median, and by about 0.3 e at most, in perchlorates, where our DFT code's match a calculation with all the electrons."}, "notes": ["Sites are numbered by element in the order of the structure's list, and are given only where an element's atoms differ by 0.05 e or more.", "A Bader charge is not an oxidation state: in a salt it's usually smaller, and in an alloy it also counts how the atoms share the space.", "Our own script averages the atoms' charges, and gives any maximum of the density on a bond between two like atoms of a non-metal or metalloid to those atoms.", "Electrons between the atoms, as in an electride, count as an atom's unless the density has a maximum there."], "caution": "The crystal's structure or ground state is in some doubt; see the notes after the results.", "structure": {"cell": {"a": 4.361, "b": 4.675, "c": 16.45}, "sites": [["La", "2a", 0, 0, 0], ["La", "4j", 0.5, 0, 0.1806], ["Sc", "2c", 0.5, 0.5, 0], ["Si", "4j", 0.5, 0, 0.3739]], "relaxed_in": "r²SCAN", "starting_structure": "a calculated one from the Alexandria database"}, "values": {"mean_charges_e": {"La": 1.05, "Sc": 1.0, "Si": -2.07}, "charges_of_unlike_sites_e": {"La1": 0.66, "La2": 1.24}, "mean_basin_volumes_Å3": {"La": 26.9, "Sc": 16.5, "Si": 35.2}}, "ground_state": {"method": "r²SCAN", "program": "our DFT code", "energy_above_hull_meV_per_atom": 73, "magnetic_order": "ferromagnetic"}, "notes_on_the_results": {"notes": ["The remaining notes are on the crystal's structure and ground state.", "DFT often gives a metal weak moments that the real one lacks, so this one's may not be real."]}, "run_times": {"this_property": ["Our DFT code, r²SCAN single point with Bader charges, 2 runs (6 atoms, 576 k-points, spin-polarised): 23 to 30 s each on 16 vCPUs (AMD EPYC)."]}}